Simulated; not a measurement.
{"formula": "CuInNpSe3", "space_group": "Cmcm", "property": "effective masses", "method": {"name": "r²SCAN+rVV10 without spin–orbit coupling or phonons, as the bare bands' conductivity masses, averaged over each edge's carriers at 300 K", "program": "The DFT code and BoltzTraP2 26.3.1", "known_error": "We have no test on magnets or on bands as narrow as its electrons', whose masses depend strongly on the functional, and whose real carriers often hop as small polarons."}, "notes": ["A carrier's mass is the harmonic mean over directions.", "The distance to the next band is the least at one k-point, among the states within 0.1 eV of the edge.", "The masses are averaged over magnetic domains.", "The moments are held in their order, which a real crystal may have lost at 300 K. Another order, even of nearly the same energy, can halve or double a heavy mass.", "In reality an actinide's 5f bands are much changed by spin–orbit coupling and by correlation, which are left out, so the figures for any edge that is made of them are only a rough guide.", "The remaining notes are on the crystal's structure and ground state.", "A partly filled 5f shell has several states in r²SCAN, and a calculation can end in one that is up to 0.1 eV per atom above the lowest, with another gap and another ranking of the magnetic orders.", "The ground state's moments on neptunium are the spins alone, without the orbital moments that spin–orbit coupling brings. The real moments on neptunium, and their order, may be quite different, or they may vanish.", "r²SCAN puts the filled 5f levels of neptunium too high and the empty ones too low, so the real gap may be much wider than r²SCAN's.", "r²SCAN+rVV10 can choose the wrong magnetic order, or give one to a crystal that really has none."], "caution": "Some of these results are doubtful; see the notes after them.", "values": {"electron_mass_mₑ": 3.0, "electron_masses_by_direction_mₑ": {"along c": 2.5, "along a": 2.8, "along b": 4.1}, "electron_density_of_states_mass_mₑ": 4.8, "effective_density_of_conduction_states_at_300_K_per_cm3": 2.6e+20, "distance_to_the_next_conduction_band_of_its_spin_eV": 0.0, "hole_mass_mₑ": 0.76, "hole_masses_by_direction_mₑ": {"along b": 0.53, "along a": 0.8, "along c": 1.2}, "hole_density_of_states_mass_mₑ": 0.79, "effective_density_of_valence_states_at_300_K_per_cm3": 1.8e+19, "distance_to_the_next_valence_band_of_its_spin_eV": 0.31}, "structure": {"cell": {"a": 4.051, "b": 14.107, "c": 10.592}, "sites": [["Cu", "4c", 0, 0.4656, 0.25], ["In", "4c", 0, 0.7498, 0.25], ["Np", "4a", 0, 0, 0], ["Se", "4c", 0, 0.068, 0.25], ["Se", "8f", 0, 0.3674, 0.0626]], "relaxed_in": "r²SCAN+rVV10", "starting_structure": "a calculated one from the Alexandria database"}, "ground_state": {"method": "r²SCAN+rVV10", "program": "dft", "energy_above_hull_meV_per_atom": 84, "magnetic_order": "antiferromagnetic"}, "notes_on_the_results": {"notes": ["The gap of these bands, 0.40 eV, is well under HSE06's, 0.88, so their edges may be other states than the real ones, or have other shapes.", "The magnetic cell is twice as large as the crystal's primitive cell. That folds the bands, so the next band can be the same one, brought from another wavevector.", "The remaining notes are on the crystal's structure and ground state.", "The ground state's band edges weren't searched for again with spin–orbit coupling, so its gap with that may be too wide."]}, "run_times": {"this_property": ["r²SCAN+rVV10 single point with band energies, 7 runs (24 atoms, 72 k-points, spin-polarised): from 6.0 min (bands at 320 k-points) to 20 min (bands at 226 k-points) on 16 vCPUs, summing to 92 min.", "BoltzTraP2, band interpolation and Boltzmann transport (24 atoms, 16 bands, 542 irreducible k-points): 20 s on 4 vCPUs (Intel Xeon).", "Together these used 25 vCPU-hours."]}}